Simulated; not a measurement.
{"formula": "CaCu3Mn4O12", "space_group": "Im-3", "property": "effective masses", "method": {"name": "r²SCAN+U without spin–orbit coupling or phonons, as the bare bands' conductivity masses, averaged over each edge's carriers at 300 K", "program": "The DFT code and BoltzTraP2 26.3.1", "known_error": "Our tests don't cover masses that fail their checks, or that are from a gap under 0.1 eV."}, "notes": ["These masses can depend strongly on the U, and with the same U two codes differed by a quarter in one of our tests. Real carriers in such a crystal may hop as small polarons, which are left out.", "The remaining notes are on the crystal's structure and ground state.", "r²SCAN binds monovalent Cu in oxides too weakly against divalent Cu and the metal, by about 0.1 eV for each Cu atom in our test against measurement. So it makes Cu₂O unstable against CuO and Cu, though the real one is stable.", "r²SCAN+U can choose the wrong magnetic order, or give one to a crystal that really has none."], "caution": "Some of these results are doubtful; see the notes after them.", "values": {"electron_mass_mₑ": null, "hole_mass_mₑ": null}, "structure": {"cell": {"a": 7.2}, "sites": [["Ca", "2a", 0, 0, 0], ["Cu", "6b", 0, 0.5, 0.5], ["Mn", "8c", 0.25, 0.25, 0.25], ["O", "24g", 0, 0.1813, 0.302]], "relaxed_in": "r²SCAN+U (U = 1.7 eV on Mn)", "starting_structure": "a measured one from the Crystallography Open Database"}, "ground_state": {"method": "r²SCAN+U", "program": "dft", "energy_above_hull_meV_per_atom": 1, "magnetic_order": "ferrimagnetic"}, "notes_on_the_results": {"notes": ["Carrier masses, by BoltzTraP2 on the DFT code's bands in r²SCAN+U without spin–orbit coupling, whose gap is 0.08 eV. They are averaged over the carriers in all of a band edge's valleys at 300 K, with one relaxation time. The figures in these notes are only a guide, and aren't given as values.", "Electrons, whose edge lies at Γ: 1.01 mₑ in all directions. Their density-of-states mass, that of one band with both spins which would hold as many carriers as all their valleys do, is 1.25 mₑ. Two bands of one spin meet at the edge. The other spin's edge lies about 1.37 eV higher.", "Holes, whose edge lies at H: 1.36 mₑ in all directions. Their density-of-states mass, that of one band with both spins which would hold as many carriers as all their valleys do, is 1.59 mₑ. Three bands of one spin meet at the edge. The other spin's edge lies about 0.55 eV lower.", "With a gap under 0.1 eV the masses are unsure, since a slight error in the levels could close it, or change a light mass greatly.", "The remaining notes are on the crystal's structure and ground state.", "The crystal has moments on Cu, which has no U, and in our tests on such compounds so narrow a gap in r²SCAN+U was typically a seventh of HSE06's."]}, "run_times": {"this_property": ["r²SCAN+U single point with band energies, 6 runs (20 atoms, 8×8×8 k-mesh, spin-polarised): from 20 s (bands at 23 k-points) to 52 s (bands at 320 k-points) on 16 vCPUs (AMD EPYC), summing to 3.8 min.", "BoltzTraP2, band interpolation and Boltzmann transport (20 atoms, 8 bands, 396 irreducible k-points): 10 s on 4 vCPUs (AMD EPYC).", "Together these used 61 vCPU-minutes."]}}